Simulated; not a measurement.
{"stack_from_the_bottom_up": "Al3Sc(111) | 3 atomic planes of Ta-terminated rock-salt TaN(111) | Al3Sc(111)", "subject": "The electrical resistance and the adhesion of a thin crystalline layer between two conductors, as at the floor of a via in a chip's wiring.", "series": ["Conductors on both sides of 3 atomic planes of Ta-terminated rock-salt TaN(111) (what changes is the conductor, and with it the match of the lattices)", "Films of Ta-terminated rock-salt TaN(111) between two crystals of Al3Sc(111) (what changes is the film's thickness)"], "method": {"structure": "Plane-wave PAW r²SCAN in our DFT code, at 0 K, with a smooth cutoff centred on 510 eV and no spin–orbit coupling. The slab has 199 atoms and 113 Å², with vacuum beyond it and a dipole correction. Its crystals share one plane lattice, at which each bulk was relaxed along the normal. Each lead's outer planes keep that bulk's spacing, and the upper ones move as one block. The rest was relaxed with 8 k-points in the plane and 0.2 eV of Gaussian smearing, without spin.", "search": "The learned potentials PET-MAD-XS and PET-MAD proposed forms, in 360 relaxations and short anneals. Those varied each crystal's translation and twin, and the number of each lead's atoms at its face (by whole formula units), which come from or go to its bulk. 2 of 2 independent searches ended within 0.01 J/m² of PET-MAD's lowest. r²SCAN relaxed 3 forms, and the lowest that kept both leads' crystals whole is given. The faces, their terminations and orientation, and the repeat were chosen, and not searched. The interfaces were kept sharp, so mixing and reaction weren't tried. A separate search, which let N move, follows the structure.", "resistance": "Landauer transmission at zero bias between two semi-infinite perfect crystals, from plane-wave PAW DFT in our DFT code, in r²SCAN, PBEsol and LAK (the meta-GGA of Lebeda, Aschebrock and Kümmel), all on one structure. The junction's potential comes from a slab of 327 atoms, with about 15 Å or more of each crystal, k-points that span 38 Å or more, a Gaussian smearing of 0.1 eV and no search for lower electronic states. Each crystal's potential comes from a bulk run of its own. The plane waves fade out smoothly around 510 eV in r²SCAN, 480 eV in PBEsol and 570 eV in LAK. The conductance per area, G, is averaged over the electrons' energies at 300 K, with the atoms at rest, and is summed over 52 inequivalent k-points in r²SCAN, on a fixed mesh of 10×10. With G₁ and G₂ the perfect crystals' ballistic conductances, the specific resistance is 1/G − (1/G₁ + 1/G₂)/2, a formula that takes the arriving electrons' directions to be randomised. 1 fΩ m² is 10⁻¹⁵ Ω m².", "adhesion": "The work of adhesion parts two materials. A bare lead is left with a perfect, pure face, for which any atoms come from or go to its bulk, and a film stays on its other side. The stack has the same layers from both ends, so only its upper side was parted. Each half keeps the stack's plane lattice, and was shaken and relaxed by r²SCAN, with no search for reconstructions. The energies are single points with 16 k-points and 0.15 eV of smearing, extrapolated to none, each with a search for lower electronic states, which tries other magnetic orders in r²SCAN only. PBEsol and RPBE use r²SCAN's structures, scaled evenly to their own mean volume of the two leads."}, "checks_and_errors": {"resistance": "This method missed its lab check. On sharp joins of 27 pairs of elemental metals, the main method differed from the resistances measured in cold, mostly sputtered multilayers by a factor of 1.8 on average, with 16 too high, and several off by over threefold. A magnet counted by a quarter of the sum of its two spins' resistances. Without the 4 pairs that mix most in those samples the mean factor was 1.6. Where two pairs' measurements differ by over 75%, it ordered them rightly 83% of the time. Through a layer of h-BN it was many orders of magnitude under the one measurement, whose transferred sheet may not have been in clean contact. We found no usable measurement for a conducting liner, a residue or a compound's join. As a second code, SIESTA with TBtrans repeated 88 of our smaller junctions in PBEsol, on the same structures and by the same formula. Of those, 53 had a liner or residue, and 81 were drawn at random. It gave no result on 2 more. It hadn't finished 2 more. Our DFT code's whole resistance differed from SIESTA's by a median 1.9%, and by at most 17%.", "adhesion": "Works of adhesion missed our lab check, on 12 similar pairs, nearly all with Cu. Clean cells at 0 K differed from the measurements, most of which were made hot, by 99% of their size on average (10 too high).", "our_tests_of_these_stacks": "In 12 stacks, longer leads with refined k-points moved the resistance by under 4%, but by 9% through graphene. In eight, denser k-points moved the work by under 1%. Relaxing 4 Å more of each lead moved the work by up to 3%, and the resistance by up to 4% in six joins and by 5, 9 and 21% through three crystalline films. In 11 such stacks drawn at random, a search of twice the effort from another seed found a form over 0.01 J/m² lower once, by 0.08 J/m². The match matters more: Mo(001) | TiN(001) | Mo(001) had about three times the resistance and twice the adhesion with Mo[100] along TiN[110], atom for atom, as with their cube axes aligned, at 8:9 cells. ", "limits": "The film has no vacancies or grain boundaries, and its atoms are at rest, so it lacks a real film's own resistivity, and its resistance needn't rise with its thickness. A real liner is often amorphous, off its formula or oxidised. A small repeat has no widely spaced misfit dislocations, and fixes the crystals' orientation and strain. The given work keeps TaN's Ta face ideal, both in the stack and bare, though the bare face is only a local minimum. "}, "layers_in_r²SCAN": {"lower Al3Sc": {"crystal": "L12", "surface_cells": 4, "principal_strains_in_the_plane_percent": [-1.0, -1.0], "strain_along_the_normal_percent": 0.4}, "TaN": {"crystal": "rock salt", "surface_cells": 13, "principal_strains_in_the_plane_percent": [2.1, 2.1], "height_from_its_lowest_atom_to_its_highest_A": 2.8, "mean_and_largest_distance_of_an_atom_from_its_crystal's_site_A": [0.14, 0.21], "least_angle_between_its_closest_rows_of_metal_atoms_and_those_of_the_crystal_below_deg": 14}, "upper Al3Sc": {"crystal": "L12", "surface_cells": 4, "principal_strains_in_the_plane_percent": [-1.0, -1.0], "strain_along_the_normal_percent": 0.4, "least_angle_between_its_closest_rows_of_metal_atoms_and_those_of_the_crystal_below_deg": 14, "orientation": "the lower lead's"}, "atoms_added_to_the_lower_and_the_upper_lead's_perfect_face": [0, 0]}, "resistance": {"by_method": {"r²SCAN": {"specific_resistance_fOhm_m2": 2.43, "conductance_per_fOhm_m2": 0.2332, "perfect_crystal's_ballistic_conductance_per_fOhm_m2": 0.537, "percent_of_channels_reflected": 56.6, "change_in_the_resistance_on_every_other_k_point_percent": 1.8}, "PBEsol": {"specific_resistance_fOhm_m2": 2.36, "conductance_per_fOhm_m2": 0.2368, "perfect_crystal's_ballistic_conductance_per_fOhm_m2": 0.537, "percent_of_channels_reflected": 55.9, "change_in_the_resistance_on_every_other_k_point_percent": -0.5}, "LAK": {"specific_resistance_fOhm_m2": 2.45, "conductance_per_fOhm_m2": 0.2326, "perfect_crystal's_ballistic_conductance_per_fOhm_m2": 0.54, "percent_of_channels_reflected": 56.9, "change_in_the_resistance_on_every_other_k_point_percent": 3.3}}, "range_across_methods_as_percent_of_their_mean": 3.6, "what_it_adds_to_a_via_of_10_by_10_nm_in_r²SCAN_ohm": 24.3}, "adhesion": {"TaN | upper Al3Sc": {"work_of_adhesion_J_m2": {"r²SCAN": 3.53, "PBEsol": 3.65, "RPBE": 3.02}, "work_functions_of_the_parted_faces_in_r²SCAN_eV": {"lower half": 4.92, "upper half": 4.33}}}, "other_low_forms": [{"r²SCAN_energy_over_the_given_form_J_m2": 0.007, "r²SCAN_specific_resistance_fOhm_m2": 2.17}], "with_copper_for_comparison": {"Cu(111) | 3 atomic planes of Ta-terminated rock-salt TaN(111) | Cu(111)": {"specific_resistance_fOhm_m2": {"r²SCAN": 0.995, "PBEsol": 1.0, "LAK": 0.983}, "work_of_adhesion_J_m2": {"r²SCAN": 4.01, "PBEsol": 4.2, "RPBE": 3.21}, "notes": ["These values are for the TaN's ideal Ta face. The lowest form that we found with N moved out from beneath such a face (1 N at the lower face, where each plane has 9 sites) is 0.08 J/m² higher in r²SCAN (2% of that interface's work)."]}}, "bonds_and_charges_in_r²SCAN": {"lower Al3Sc | TaN": {"spacing_of_the_two_first_layers_A": 2.41, "their_ranges_of_heights_A": [0.62, 0.36], "pairs_of_the_two_materials": {"Al-N": {"shortest_A": 3.58}, "Al-Ta": {"shortest_A": 2.65, "within_3.19_A": {"per_nm2": 22.0, "mean_A": 2.85}}, "Sc-N": {"shortest_A": 3.77}, "Sc-Ta": {"shortest_A": 2.84, "within_3.48_A": {"per_nm2": 9.7, "mean_A": 3.14}}}, "atoms_at_the_interface": {"lower Al3Sc": {"Al": {"atoms": 12}, "Sc": {"atoms": 4}}, "TaN": {"Ta": {"atoms": 13}}}}, "TaN | upper Al3Sc": {"spacing_of_the_two_first_layers_A": 2.41, "their_ranges_of_heights_A": [0.36, 0.62], "pairs_of_the_two_materials": {"N-Al": {"shortest_A": 3.58}, "N-Sc": {"shortest_A": 3.77}, "Ta-Al": {"shortest_A": 2.65, "within_3.19_A": {"per_nm2": 22.0, "mean_A": 2.85}}, "Ta-Sc": {"shortest_A": 2.84, "within_3.48_A": {"per_nm2": 9.7, "mean_A": 3.14}}}, "atoms_at_the_interface": {"TaN": {"Ta": {"atoms": 13}}, "upper Al3Sc": {"Sc": {"atoms": 4}, "Al": {"atoms": 12}}}}, "the leads' deeper relaxed planes": {"lower Al3Sc": {"Al": {"atoms": 24}, "Sc": {"atoms": 8}}, "upper Al3Sc": {"Sc": {"atoms": 8}, "Al": {"atoms": 24}}}}, "notes": ["These values are for the TaN's ideal Ta face. The lowest form that we found with N moved out from beneath such a face (2 N at the lower face and 1 N at the upper face, where each plane has 13 sites) is 0.19 J/m² lower in r²SCAN (3% of the two interfaces' summed works). Its resistance in fΩ m² is 2.7 in r²SCAN, 2.67 in PBEsol and 2.74 in LAK. Parting that form where it has such N takes 3.14 and 3.35 J/m² in r²SCAN, counted to bare TaN that keeps the moved N, and not to the ideal bare face, which mostly lies higher."], "structure": {"about": "The relaxed slab. Its first 32 atoms and its next 32 are perfect crystal, which the lower and the upper lead continue.", "cell_A": [[11.4422, 0.0, 0.0], [-5.7211, 9.9092, 0.0], [0.0, 0.0, 40.0]], "atoms_A": [["Al", -1.43, 9.083, 8.868], ["Al", 1.43, 4.129, 8.868], ["Al", 4.291, 9.083, 8.868], ["Al", 7.151, 4.129, 8.868], ["Al", 2.861, 6.606, 8.868], ["Al", 5.721, 1.652, 8.868], ["Al", -2.861, 6.606, 8.868], ["Al", 0.0, 1.652, 8.868], ["Al", 1.43, 9.083, 8.868], ["Al", 4.291, 4.129, 8.868], ["Al", -4.291, 9.083, 8.868], ["Al", -1.43, 4.129, 8.868], ["Sc", 0.0, 6.606, 8.868], ["Sc", 2.861, 1.652, 8.868], ["Sc", 5.721, 6.606, 8.868], ["Sc", 8.582, 1.652, 8.868], ["Al", 1.43, 0.826, 6.5], ["Al", -1.43, 5.78, 6.5], ["Al", 7.151, 0.826, 6.5], ["Al", 4.291, 5.78, 6.5], ["Al", 0.0, 8.258, 6.5], ["Al", 2.861, 3.303, 6.5], ["Al", 5.721, 8.258, 6.5], ["Al", 8.582, 3.303, 6.5], ["Al", 4.291, 0.826, 6.5], ["Al", 1.43, 5.78, 6.5], ["Al", 10.012, 0.826, 6.5], ["Al", 7.151, 5.78, 6.5], ["Sc", -2.861, 8.258, 6.5], ["Sc", 0.0, 3.303, 6.5], ["Sc", 2.861, 8.258, 6.5], ["Sc", 5.721, 3.303, 6.5], ["Sc", -0.496, 3.27, 30.456], ["Sc", -3.356, 8.225, 30.456], ["Sc", 5.225, 3.27, 30.456], ["Sc", 2.365, 8.225, 30.456], ["Al", 0.934, 5.748, 30.456], ["Al", 3.795, 0.793, 30.456], ["Al", 6.655, 5.748, 30.456], ["Al", 9.516, 0.793, 30.456], ["Al", 2.365, 3.27, 30.456], ["Al", -0.496, 8.225, 30.456], ["Al", 8.086, 3.27, 30.456], ["Al", 5.225, 8.225, 30.456], ["Al", -1.926, 5.748, 30.456], ["Al", 0.934, 0.793, 30.456], ["Al", 3.795, 5.748, 30.456], ["Al", 6.655, 0.793, 30.456], ["Sc", 2.365, 1.619, 32.825], ["Sc", -0.496, 6.573, 32.825], ["Sc", 8.086, 1.619, 32.825], ["Sc", 5.225, 6.573, 32.825], ["Al", 3.795, 4.096, 32.825], ["Al", 0.934, 9.051, 32.825], ["Al", -1.926, 4.096, 32.825], ["Al", -4.787, 9.051, 32.825], ["Al", 5.225, 1.619, 32.825], ["Al", 2.365, 6.573, 32.825], ["Al", -0.496, 1.619, 32.825], ["Al", -3.356, 6.573, 32.825], ["Al", 0.934, 4.096, 32.825], ["Al", -1.926, 9.051, 32.825], ["Al", 6.655, 4.096, 32.825], ["Al", 3.795, 9.051, 32.825], ["Al", 7.135, 3.982, 16.25], ["Al", 4.593, 9.14, 16.197], ["Al", 1.251, 4.107, 15.824], ["Al", -1.447, 9.135, 16.204], ["Al", 0.058, 1.648, 15.643], ["Al", -2.847, 6.456, 16.266], ["Al", 5.766, 1.625, 16.075], ["Al", 2.785, 6.7, 16.207], ["Al", -1.445, 3.898, 16.01], ["Al", -4.119, 9.193, 16.166], ["Al", 4.069, 4.334, 16.198], ["Al", 1.436, 8.974, 16.141], ["Sc", 8.65, 1.444, 15.906], ["Sc", 5.786, 6.614, 16.004], ["Sc", 2.887, 1.81, 15.921], ["Sc", -0.103, 6.548, 15.989], ["Al", 4.274, 5.794, 13.666], ["Al", 7.156, 0.816, 13.63], ["Al", -1.463, 5.766, 13.638], ["Al", 1.478, 0.831, 13.556], ["Al", 8.565, 3.296, 13.649], ["Al", 5.745, 8.278, 13.645], ["Al", 2.855, 3.346, 13.579], ["Al", -0.003, 8.247, 13.685], ["Al", 7.16, 5.768, 13.649], ["Al", 10.03, 0.81, 13.534], ["Al", 1.424, 5.799, 13.632], ["Al", 4.297, 0.84, 13.663], ["Sc", 5.704, 3.325, 13.724], ["Sc", 2.881, 8.267, 13.696], ["Sc", -0.018, 3.322, 13.48], ["Sc", -2.849, 8.238, 13.718], ["Al", 1.432, 7.439, 11.258], ["Al", 4.3, 2.483, 11.262], ["Al", -4.291, 7.422, 11.267], ["Al", 9.993, 2.465, 11.213], ["Al", 5.721, 4.961, 11.273], ["Al", 2.856, 9.893, 11.238], ["Al", -0.001, 4.983, 11.218], ["Al", -2.848, 9.891, 11.245], ["Al", 4.299, 7.429, 11.267], ["Al", 7.139, 2.478, 11.259], ["Al", -1.431, 7.432, 11.274], ["Al", 1.45, 2.472, 11.21], ["Sc", 2.861, 4.969, 11.264], ["Sc", 5.72, -0.001, 11.29], ["Sc", -2.862, 4.95, 11.278], ["Sc", -5.711, 9.899, 11.242], ["Ta", -1.099, 4.825, 18.507], ["Ta", 7.229, 5.53, 18.542], ["Ta", 4.171, 6.194, 18.509], ["Ta", 1.166, 7.014, 18.558], ["Ta", -1.932, 7.707, 18.621], ["Ta", 6.272, 8.458, 18.552], ["Ta", 3.204, 9.317, 18.49], ["Ta", 5.919, 0.094, 18.331], ["Ta", 2.834, 0.684, 18.527], ["Ta", -0.355, 1.64, 18.263], ["Ta", 8.084, 2.512, 18.498], ["Ta", 5.027, 3.106, 18.425], ["Ta", 2.06, 3.875, 18.354], ["N", -0.642, 6.504, 19.838], ["N", -3.756, 7.31, 19.732], ["N", 4.53, 8.041, 19.693], ["N", 1.464, 8.779, 19.715], ["N", -1.4, 9.456, 19.78], ["N", 0.904, 0.418, 19.546], ["N", 9.481, 1.096, 19.61], ["N", 6.416, 1.834, 19.632], ["N", 3.259, 2.565, 19.593], ["N", 0.146, 3.371, 19.486], ["N", 8.61, 4.303, 19.675], ["N", 5.473, 4.938, 19.663], ["N", 2.336, 5.572, 19.649], ["Ta", 0.603, 5.05, 20.817], ["Ta", -2.557, 6.0, 20.97], ["Ta", 5.918, 6.77, 20.901], ["Ta", 2.861, 7.363, 20.826], ["Ta", -0.141, 8.234, 21.062], ["Ta", -3.331, 9.191, 20.797], ["Ta", 5.026, 9.78, 20.994], ["Ta", 7.742, 0.558, 20.834], ["Ta", 4.673, 1.416, 20.772], ["Ta", 1.436, 2.169, 20.704], ["Ta", -1.662, 2.861, 20.766], ["Ta", 6.776, 3.681, 20.816], ["Ta", 3.717, 4.345, 20.782], ["Sc", 2.296, 8.433, 23.418], ["Sc", 5.159, 3.263, 23.32], ["Sc", -3.383, 8.067, 23.404], ["Sc", -0.394, 3.328, 23.335], ["Al", 9.51, 0.903, 23.183], ["Al", 6.878, 5.542, 23.127], ["Al", 3.622, 0.685, 23.158], ["Al", 0.949, 5.98, 23.313], ["Al", 5.18, 8.252, 23.25], ["Al", 8.16, 3.176, 23.117], ["Al", -0.555, 8.23, 23.682], ["Al", 2.35, 3.421, 23.059], ["Al", 6.352, 0.736, 23.127], ["Al", 3.81, 5.894, 23.074], ["Al", 0.949, 0.741, 23.121], ["Al", -1.747, 5.77, 23.5], ["Sc", 5.242, 6.551, 25.6], ["Sc", 8.065, 1.609, 25.629], ["Sc", -0.478, 6.555, 25.844], ["Sc", 2.352, 1.639, 25.607], ["Al", -4.793, 9.037, 25.661], ["Al", -1.92, 4.078, 25.692], ["Al", 0.916, 9.066, 25.79], ["Al", 3.786, 4.108, 25.675], ["Al", -3.351, 6.53, 25.745], ["Al", -0.493, 1.63, 25.639], ["Al", 2.381, 6.581, 25.675], ["Al", 5.201, 1.599, 25.68], ["Al", 3.79, 9.061, 25.695], ["Al", 6.672, 4.083, 25.658], ["Al", -1.975, 9.046, 25.769], ["Al", 0.967, 4.111, 25.686], ["Sc", 8.085, 4.908, 28.06], ["Sc", 5.226, 9.878, 28.034], ["Sc", 2.366, 4.926, 28.046], ["Sc", -0.507, 9.887, 28.082], ["Al", -1.946, 7.404, 28.114], ["Al", 0.935, 2.444, 28.051], ["Al", 3.807, 7.399, 28.066], ["Al", 6.647, 2.448, 28.057], ["Al", -0.495, 4.894, 28.106], ["Al", -3.369, 9.895, 28.079], ["Al", 5.225, 4.915, 28.051], ["Al", 2.369, 9.893, 28.086], ["Al", 6.646, 7.394, 28.063], ["Al", 9.514, 2.437, 28.067], ["Al", 0.953, 7.412, 28.111], ["Al", 3.795, 2.454, 28.057]]}, "forms_with_N_moved_into_an_interface": {"method": "A separate search moved N from the plane just beneath either Ta face into the interface, and left vacancies. An N counts as moved if it ends beyond the outer Ta plane's mean height. In 360 relaxations, the learned potentials PET-MAD-XS and PET-MAD varied how many moved, their places and the crystals' translation. r²SCAN relaxed their lowest form for 4 counts of moved N. The share between the two faces is the potentials' choice, and an energy covers both. N wasn't taken from deeper planes or dissolved in a neighbour, so a lower form may well exist, and no barrier was calculated. The single points, transmissions and partings are made as for the given form, and the last two only where this one is lower.", "r²SCAN_energy_over_the_lowest_ideal_form_on_the_relaxations'_k_points_J_m2": {"1 N at the lower face and 0 at the upper": -0.05, "2 N at the lower face and 0 at the upper": -0.11, "2 N at the lower face and 1 at the upper": -0.18, "2 N at the lower face and 2 at the upper": -0.15}, "the_lowest": {"form": "At lower Al3Sc | TaN, 2 N, for a plane's 13, lie 1.1 to 1.2 Å beyond the mean height of the TaN's outer Ta plane, and 2.0 Å from the nearest atom (Al) of the other material. At TaN | upper Al3Sc, 1 N, for a plane's 13, lies 1.2 Å beyond the mean height of the TaN's outer Ta plane, and 2.0 Å from the nearest atom (Al) of the other material.", "single_point_energy_over_the_given_form_J_m2": {"r²SCAN": -0.19, "PBEsol": -0.1, "RPBE": -0.13}, "specific_resistance_fOhm_m2": {"r²SCAN": 2.7, "PBEsol": 2.67, "LAK": 2.74}, "work_of_adhesion_with_the_moved_N_left_on_the_TaN_J_m2": {"lower Al3Sc | TaN": {"r²SCAN": 3.14, "PBEsol": 3.31, "RPBE": 2.61}, "TaN | upper Al3Sc": {"r²SCAN": 3.35, "PBEsol": 3.51, "RPBE": 2.83}}, "notes": ["Its work is counted to a bare face that keeps that N, whereas the given form's is counted to the ideal one. So it can be the smaller though this stack is lower, and a cut that takes the N from the TaN wasn't tried.", "The TaN's distortion and the other material's face can change too, so the changes in energy and resistance needn't be the moved N's alone."], "structure": {"about": "The relaxed slab. Its first 32 atoms and its next 32 are perfect crystal, which the lower and the upper lead continue.", "cell_A": [[11.4422, 0.0, 0.0], [-5.7211, 9.9092, 0.0], [0.0, 0.0, 40.0]], "atoms_A": [["Al", -1.43, 9.083, 8.868], ["Al", 1.43, 4.129, 8.868], ["Al", 4.291, 9.083, 8.868], ["Al", 7.151, 4.129, 8.868], ["Al", 2.861, 6.606, 8.868], ["Al", 5.721, 1.652, 8.868], ["Al", -2.861, 6.606, 8.868], ["Al", 0.0, 1.652, 8.868], ["Al", 1.43, 9.083, 8.868], ["Al", 4.291, 4.129, 8.868], ["Al", -4.291, 9.083, 8.868], ["Al", -1.43, 4.129, 8.868], ["Sc", 0.0, 6.606, 8.868], ["Sc", 2.861, 1.652, 8.868], ["Sc", 5.721, 6.606, 8.868], ["Sc", 8.582, 1.652, 8.868], ["Al", 1.43, 0.826, 6.5], ["Al", -1.43, 5.78, 6.5], ["Al", 7.151, 0.826, 6.5], ["Al", 4.291, 5.78, 6.5], ["Al", 0.0, 8.258, 6.5], ["Al", 2.861, 3.303, 6.5], ["Al", 5.721, 8.258, 6.5], ["Al", 8.582, 3.303, 6.5], ["Al", 4.291, 0.826, 6.5], ["Al", 1.43, 5.78, 6.5], ["Al", 10.012, 0.826, 6.5], ["Al", 7.151, 5.78, 6.5], ["Sc", -2.861, 8.258, 6.5], ["Sc", 0.0, 3.303, 6.5], ["Sc", 2.861, 8.258, 6.5], ["Sc", 5.721, 3.303, 6.5], ["Sc", -0.56, 8.703, 30.44], ["Sc", 2.301, 3.748, 30.44], ["Sc", 5.161, 8.703, 30.44], ["Sc", 8.022, 3.748, 30.44], ["Al", 6.591, 1.271, 30.44], ["Al", 3.731, 6.225, 30.44], ["Al", 0.87, 1.271, 30.44], ["Al", -1.99, 6.225, 30.44], ["Al", 2.301, 8.703, 30.44], ["Al", 5.161, 3.748, 30.44], ["Al", -3.42, 8.703, 30.44], ["Al", -0.56, 3.748, 30.44], ["Al", 3.731, 1.271, 30.44], ["Al", 0.87, 6.225, 30.44], ["Al", 9.452, 1.271, 30.44], ["Al", 6.591, 6.225, 30.44], ["Sc", 2.301, 7.051, 32.809], ["Sc", 5.161, 2.096, 32.809], ["Sc", -3.42, 7.051, 32.809], ["Sc", -0.56, 2.096, 32.809], ["Al", 3.731, 9.528, 32.809], ["Al", 6.591, 4.574, 32.809], ["Al", -1.99, 9.528, 32.809], ["Al", 0.87, 4.574, 32.809], ["Al", 5.161, 7.051, 32.809], ["Al", 8.022, 2.096, 32.809], ["Al", -0.56, 7.051, 32.809], ["Al", 2.301, 2.096, 32.809], ["Al", 0.87, 9.528, 32.809], ["Al", 3.731, 4.574, 32.809], ["Al", -4.851, 9.528, 32.809], ["Al", -1.99, 4.574, 32.809], ["Al", 7.196, 4.078, 16.131], ["Al", 4.341, 8.951, 16.139], ["Al", 1.232, 4.09, 15.87], ["Al", -1.321, 9.224, 16.114], ["Al", 0.015, 1.472, 15.75], ["Al", -2.802, 6.454, 16.257], ["Al", 5.756, 1.782, 16.071], ["Al", 2.697, 6.612, 16.183], ["Al", -1.441, 3.871, 16.214], ["Al", -4.034, 9.079, 16.08], ["Al", 4.137, 4.362, 16.096], ["Al", 1.469, 9.008, 16.202], ["Sc", 8.63, 1.463, 15.917], ["Sc", 5.814, 6.658, 15.908], ["Sc", 2.871, 1.829, 15.958], ["Sc", -0.09, 6.572, 15.986], ["Al", 4.276, 5.794, 13.64], ["Al", 7.145, 0.821, 13.629], ["Al", -1.452, 5.756, 13.654], ["Al", 1.47, 0.827, 13.562], ["Al", 8.598, 3.286, 13.668], ["Al", 5.731, 8.289, 13.611], ["Al", 2.853, 3.33, 13.583], ["Al", 0.003, 8.269, 13.681], ["Al", 7.188, 5.778, 13.632], ["Al", 10.003, 0.787, 13.55], ["Al", 1.403, 5.782, 13.635], ["Al", 4.298, 0.867, 13.655], ["Sc", 5.723, 3.338, 13.68], ["Sc", 2.855, 8.252, 13.67], ["Sc", -0.015, 3.276, 13.551], ["Sc", -2.83, 8.256, 13.685], ["Al", 1.429, 7.435, 11.252], ["Al", 4.299, 2.486, 11.251], ["Al", -4.284, 7.429, 11.25], ["Al", 10.0, 2.467, 11.227], ["Al", 5.727, 4.963, 11.258], ["Al", 2.851, 9.899, 11.234], ["Al", -0.001, 4.963, 11.231], ["Al", 2.872, -0.009, 11.248], ["Al", 4.296, 7.432, 11.25], ["Al", 7.15, 2.475, 11.259], ["Al", -1.423, 7.428, 11.272], ["Al", 1.443, 2.476, 11.224], ["Sc", 2.857, 4.966, 11.266], ["Sc", 5.719, -0.002, 11.283], ["Sc", -2.856, 4.947, 11.288], ["Sc", 0.005, -0.006, 11.25], ["Ta", 8.068, 2.779, 18.468], ["Ta", 5.052, 3.371, 18.452], ["Ta", 2.111, 4.274, 18.372], ["Ta", -1.121, 5.202, 18.567], ["Ta", 7.148, 5.701, 18.482], ["Ta", 4.195, 6.476, 18.441], ["Ta", 1.182, 7.311, 18.534], ["Ta", -2.06, 7.987, 18.523], ["Ta", 6.279, 8.791, 18.449], ["Ta", 3.219, 9.647, 18.531], ["Ta", 5.885, 0.364, 18.356], ["Ta", 2.717, 1.041, 18.634], ["Ta", -0.212, 2.011, 18.368], ["N", 8.566, 4.559, 19.673], ["N", 5.467, 5.137, 17.378], ["N", 2.394, 5.974, 19.691], ["N", -0.673, 6.815, 22.071], ["N", -3.821, 7.557, 19.691], ["N", 4.549, 8.321, 19.64], ["N", 1.519, 9.105, 19.733], ["N", -1.516, 9.825, 19.732], ["N", 1.158, 0.727, 17.251], ["N", 9.402, 1.505, 19.607], ["N", 6.4, 2.107, 19.683], ["N", 3.311, 2.888, 19.641], ["N", 0.222, 3.744, 19.529], ["Ta", -1.623, 3.22, 20.782], ["Ta", 6.751, 4.04, 20.819], ["Ta", 3.771, 4.68, 20.784], ["Ta", 0.616, 5.43, 20.852], ["Ta", -2.51, 6.323, 20.961], ["Ta", 5.847, 7.082, 20.825], ["Ta", 2.894, 7.721, 20.873], ["Ta", -0.272, 8.363, 20.69], ["Ta", -3.381, 9.462, 20.937], ["Ta", 10.836, 0.294, 20.74], ["Ta", 7.71, 0.874, 20.986], ["Ta", 4.703, 1.689, 20.956], ["Ta", 1.498, 2.51, 20.784], ["Sc", 8.172, 3.688, 23.364], ["Sc", 5.154, 8.652, 23.337], ["Sc", 2.333, 3.843, 23.311], ["Sc", -0.683, 8.761, 23.394], ["Al", -1.813, 6.119, 23.553], ["Al", 0.81, 1.17, 23.078], ["Al", 3.885, 6.242, 23.091], ["Al", 6.477, 1.344, 23.303], ["Al", -0.408, 3.722, 23.156], ["Al", -3.485, 8.503, 23.402], ["Al", 5.176, 3.747, 23.1], ["Al", 2.248, 8.898, 23.26], ["Al", 6.79, 6.076, 23.129], ["Al", 9.566, 1.31, 23.09], ["Al", 1.011, 6.445, 23.251], ["Al", 3.441, 1.176, 23.276], ["Sc", -0.559, 2.085, 25.64], ["Sc", -3.412, 7.022, 25.744], ["Sc", 5.117, 2.119, 25.658], ["Sc", 2.317, 7.073, 25.648], ["Al", 0.856, 4.592, 25.661], ["Al", -2.029, 9.537, 25.723], ["Al", 6.599, 4.572, 25.641], ["Al", 3.72, 9.545, 25.636], ["Al", 2.275, 2.1, 25.659], ["Al", -0.548, 7.08, 25.754], ["Al", 8.022, 2.099, 25.688], ["Al", 5.169, 7.028, 25.66], ["Al", -1.964, 4.537, 25.751], ["Al", -4.863, 9.509, 25.677], ["Al", 3.739, 4.598, 25.661], ["Al", 0.837, 9.558, 25.675], ["Sc", 2.287, 0.447, 28.047], ["Sc", -0.549, 5.397, 28.053], ["Sc", 8.017, 0.444, 28.028], ["Sc", 5.165, 5.397, 28.023], ["Al", 3.722, 2.929, 28.053], ["Al", 0.884, 7.877, 28.071], ["Al", 9.455, 2.909, 28.072], ["Al", 6.582, 7.877, 28.075], ["Al", 5.154, 0.455, 28.062], ["Al", 2.305, 5.396, 28.053], ["Al", 10.879, 0.443, 28.055], ["Al", 8.022, 5.381, 28.077], ["Al", 0.872, 2.925, 28.054], ["Al", -1.988, 7.879, 28.086], ["Al", 6.593, 2.922, 28.057], ["Al", 3.735, 7.88, 28.044]]}}}, "run_times": ["r²SCAN relaxation of a bulk crystal, in our DFT code (4 atoms): 11 s on 16 vCPUs (AMD EPYC).", "r²SCAN relaxation of a bulk crystal, in our DFT code (2 atoms): 6 s on 8 vCPUs (AMD EPYC).", "r²SCAN relaxation of the bulk crystals on their common plane lattice, in our DFT code (4 atoms): 42 s on 16 vCPUs (AMD EPYC).", "search for the stack's forms with the learned potentials PET-MAD-XS and PET-MAD, 2 runs (199 atoms): 790 to 1,026 s each on 16 vCPUs (AMD EPYC, Intel Xeon).", "r²SCAN relaxation of the stack, in our DFT code, 7 runs (199 atoms): 45 to 64 s each on one H100.", "r²SCAN single point, in our DFT code (199 atoms): 2,136 s on 32 vCPUs (AMD EPYC).", "r²SCAN single point, in our DFT code, in which at least one calculation stopped for want of memory: 2,032 s on 32 vCPUs (AMD EPYC 9755).", "r²SCAN single point, in our DFT code, 5 runs (119 to 199 atoms): 70 to 105 s each on one H100.", "r²SCAN relaxation of one of the parted halves, in our DFT code, 5 runs (80 to 119 atoms): 11 to 24 s each on one H100.", "PBEsol relaxation of a bulk crystal, in our DFT code (4 atoms): 15 s on 16 vCPUs (AMD EPYC).", "PBEsol single point, in our DFT code, 5 runs (119 to 199 atoms): 33 to 51 s each on one H100.", "RPBE relaxation of a bulk crystal, in our DFT code (4 atoms): 18 s on 16 vCPUs (AMD EPYC).", "RPBE single point, in our DFT code, 5 runs (119 to 199 atoms): 36 to 63 s each on one H100.", "r²SCAN relaxation of one of the parted halves, in our DFT code (80 atoms): 110 s on 16 vCPUs (AMD EPYC).", "r²SCAN single point, in our DFT code, 3 runs (80 atoms): 396 to 1,460 s each on 16 vCPUs (AMD EPYC, AMD EPYC 9755).", "PBEsol single point, in our DFT code, 3 runs (80 atoms): 394 to 840 s each on 16 vCPUs (AMD EPYC 9755, Intel Xeon).", "RPBE single point, in our DFT code, 3 runs (80 atoms): 357 to 842 s each on 16 vCPUs (Intel Xeon, Intel Xeon 6975P-C).", "r²SCAN transmission in our DFT code, 3 runs (327 atoms): 175 to 179 s each on one H100.", "PBEsol transmission in our DFT code, 2 runs (327 atoms): 167 to 189 s each on one H100.", "LAK transmission in our DFT code, 2 runs (327 atoms): 206 to 209 s each on one H100.", "search for forms with N moved into an interface with the learned potentials PET-MAD-XS and PET-MAD (199 atoms): 1,321 s on 16 vCPUs (Intel Xeon)."]}